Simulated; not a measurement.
{"formula": "BaCe2MnN4", "space_group": "Cmcm", "property": "relaxed structure and formation energy", "method": {"name": "r²SCAN", "program": "dft", "known_error": "On compounds other than oxides and halides in our tests, it missed measured formation enthalpies by 0.06 eV per atom and volumes by 1.6% on average. Its competing phases and elements may have used any of our builds. Put on one zero, their energies agreed within 0.13 meV per atom in nine of ten, but about one magnetic run in fifty ended in another state."}, "notes": ["A learned potential took the relaxation's first steps, and DFT finished it. No distortion of lower symmetry was looked for, except any that an order of spins or orbitals brings, so the crystal may be unstable against one.", "The hull is built from a list of measured and predicted phases of these elements, in the same method. Most of those were relaxed by a learned potential and then loosely by DFT, which in a few left the potential's cell as it was.", "In our tests the cohesive energies of 22 transition metals missed by 0.4 eV per atom on average, and a compound carries its elements' errors in proportion.", "A label such as N1 counts that element's sites, in the structure's order.", "Our list of phases has no other structure of this formula, so none was compared.", "Its gap is called direct or indirect in the zone of the magnetic cell, which is twice as large as the crystal's primitive cell and folds its bands.", "r²SCAN can choose the wrong magnetic order, or give one to a crystal that really has none."], "caution": "Some of these results are doubtful; see the notes after them.", "values": {"formation_energy_eV_per_atom": -1.295, "energy_above_hull_meV_per_atom": 20, "cohesive_energy_eV_per_atom": 5.34, "band_gap_eV": 0.29, "gap_is_direct": false, "least_direct_gap_eV": 0.47, "density_g_per_cm3": 6.68, "volume_Å3_per_atom": 16.42, "magnetic_order": "antiferromagnetic", "kind_of_order_is_decided_in_this_method": true, "net_moment_μB_per_formula_unit": 0.0, "dimensions_of_bonding": 3, "is_polar": false, "nearest_neighbours_Å": {"Mn–N": 1.98, "Ce–N": 2.34, "Ba–N": 2.93}, "neighbours": {"Ba": "8 N (2 at 2.93, 4 at 3.07 and 2 at 3.22 Å) [1 more N at 3.77 Å]", "Ce": "6 N at 2.34 to 2.49 Å, 2 Mn at 3.04 Å and 5 Ce (1 at 3.43, 2 at 3.58 and 2 at 3.61 Å) [CeN₆ octahedron, angles 81 to 101°]", "Mn": "4 N (2 at 1.98 and 2 at 2.05 Å) and 4 Ce at 3.04 Å [MnN₄ tetrahedron, angles 104 to 124°]", "N1": "4 Ce at 2.49 Å and 2 Ba at 3.22 Å", "N2": "2 Mn at 2.05 Å (124° apart), 2 Ce at 2.45 Å and 2 Ba at 2.93 Å", "N3": "1 Mn at 1.98 Å, 3 Ce (1 at 2.34 and 2 at 2.43 Å) and 2 Ba at 3.07 Å"}, "shortest_distances_of_other_pairs_Å": {"Ba–Mn": 3.27, "Ba–Ba": 3.61, "Mn–Mn": 3.61}, "lowest_mixture_of_other_formulas": [{"formula": "Ce2MnN3", "space_group": "Immm", "share_of_atoms": 0.6, "formation_energy_eV_per_atom": -1.484, "structure_is_from": "the Materials Project"}, {"formula": "BaCeN2", "space_group": "P6_3/mmc", "share_of_atoms": 0.2, "formation_energy_eV_per_atom": -1.277, "structure_is_from": "the Materials Project"}, {"formula": "Ba3MnN4", "space_group": "Pbca", "share_of_atoms": 0.2, "formation_energy_eV_per_atom": -0.845, "structure_is_by_analogy": true}], "energy_above_that_mixture_meV_per_atom": 20}, "structure": {"cell": {"a": 3.611, "b": 12.156, "c": 11.972}, "sites": [["Ba", "4c", 0, 0.0985, 0.25], ["Ce", "8f", 0, 0.3676, 0.0496], ["Mn", "4c", 0, 0.8292, 0.25], ["N", "4a", 0, 0, 0], ["N", "4c", 0, 0.4082, 0.25], ["N", "8f", 0, 0.2535, 0.6077]], "relaxed_in": "r²SCAN", "before_relaxation": {"source": "a calculated one from the Alexandria database", "space_group": "Cmcm", "cell": {"a": 3.602, "b": 12.231, "c": 11.968}, "sites": [["Ba", "4c", 0, 0.0934, 0.25], ["Ce", "8f", 0, 0.3668, 0.0489], ["Mn", "4c", 0, 0.8239, 0.25], ["N", "4a", 0, 0, 0], ["N", "4c", 0, 0.391, 0.25], ["N", "8f", 0, 0.2517, 0.6137]]}}, "notes_on_the_results": {"notes": ["Through its 8 N, Ba shares faces with 2 Ba, edges with 10 Ce and 3 Mn, and corners with 2 Ba, 4 Ce and 2 Mn. Through its 6 N, Ce shares edges with 5 Ba, 5 Ce and 2 Mn, and corners with 2 Ba, 3 Ce (Ce–N–Ce 157 to 180°) and 1 Mn. Through its 4 N, Mn shares edges with 3 Ba and 4 Ce, and corners with 2 Ba, 2 Ce and 2 Mn (Mn–N–Mn 124°).", "The formation energy is relative to bcc Ba, fcc Ce, antiferromagnetic δ-Mn (lower in r²SCAN than its usual form) and N₂ molecules.", "Calculated moments can open a gap as narrow as this crystal's in one that is really a metal, as r²SCAN's do in TaSe₂, though a real gap may also be wider."]}, "run_times": {"relaxation_and_ground_state": ["The learned potential PET-OMat, first guess at the structure, which DFT may not use (16 atoms): 11 s on 4 vCPUs (AMD EPYC).", "r²SCAN single point, 7 runs (16 atoms, spin-polarised): from 27 s (80 k-points, light settings) to 66 s (81 k-points, light settings) on 4 vCPUs, summing to 5.8 min.", "r²SCAN single point, 13 runs (spin-polarised): from 14 s (16 atoms, 81 k-points, light settings) to 68 s (32 atoms, 96 k-points) on 16 vCPUs, summing to 5.8 min.", "r²SCAN relaxation, 2 runs (spin-polarised): 72 s (32 atoms, 40 k-points, 6 steps) and 79 s (16 atoms, 180 k-points, 8 steps) on 16 vCPUs (Intel Xeon).", "r²SCAN single point, 3 runs (16 atoms, 81 k-points, spin-polarised, light settings): 92 s to 2.7 min each on 4 vCPUs (Intel Xeon), summing to 6.8 min.", "r²SCAN single point, 4 runs (spin-polarised, light settings): from 30 s (16 atoms, 81 k-points) to 1.8 min (32 atoms, 40 k-points) on 16 vCPUs (Intel Xeon), summing to 4.0 min.", "r²SCAN single point with band energies, 2 runs (32 atoms, 96 k-points, spin-polarised): 2.1 min (bands at 44 k-points) and 3.1 min (bands at 108 k-points) on 16 vCPUs (Intel Xeon).", "Together these used 5.5 vCPU-hours."]}}